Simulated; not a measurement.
{"formula": "Cu2HgSnTe4", "space_group": "I-42m", "property": "electron–phonon coupling and superconductivity", "method": {"name": "An attempt at harmonic phonons and their coupling to the electrons by linear response in r²SCAN, without spin–orbit coupling, and then at the isotropic Eliashberg equations, with an assumed μ* of 0.13, the conventional value (arXiv:cond-mat/9604124), which we take at the phonons' root mean square energy", "program": "dft", "known_error": "In our tests, several metals that have been made had an imaginary phonon in PBEsol, and of the 48 that didn't, three had one in r²SCAN."}, "notes": ["Spin–orbit coupling is left out, which may matter with Hg.", "The second relaxation and the linear response have no dispersion forces.", "The remaining notes are on the crystal's structure and ground state.", "r²SCAN+rVV10 puts Cu's and Ag's filled d levels too high, so such a compound's gap is typically 0.6 to 1.1 eV too narrow, and can close."], "caution": "Some of these results are doubtful; see the notes after them.", "values": {"electron_phonon_coupling_lambda": null, "superconducting_temperature_K": null}, "structure": {"cell": {"a": 6.22, "c": 12.295}, "sites": [["Cu", "4d", 0, 0.5, 0.25], ["Hg", "2a", 0, 0, 0], ["Sn", "2b", 0, 0, 0.5], ["Te", "8i", 0.2476, 0.2476, 0.3574]], "relaxed_in": "r²SCAN+rVV10", "starting_structure": "a calculated one from the Materials Project"}, "ground_state": {"method": "r²SCAN+rVV10", "program": "dft", "energy_above_hull_meV_per_atom": 2, "magnetic_order": "none"}, "notes_on_the_results": {"notes": ["No value is given. It is a semimetal or a poor metal, with a plasma energy of 0.4 eV in r²SCAN, whose few carriers depend too much on the functional and the mesh. There were 2 runs, in which the phonons' mesh, the k-points and the Fermi surface's mesh stood for supercells of the following widths. At 12, 37 and 99 Å, some phonons came out imaginary between the calculated wavevectors. At 18, 35 and 106 Å, the plasma energy was too low, and λ was 0.016.", "The run's numbers follow all the same. They may be far off.", "The DFT code relaxed the crystal again in r²SCAN, where its volume is 1.9% larger. Linear response gave its harmonic phonons and their coupling to the electrons, on a mesh that stands for a supercell 18 Å wide. The electrons' smearing of 0.4 eV, with which the phonons were calculated, can hide a weak charge-density wave. For the sums over the Fermi surface, the phonons and their coupling were interpolated onto a much denser mesh.", "Coupling: λ = 0.02, with 0.03 states per eV per atom at r²SCAN's Fermi level. The phonons that couple have a logarithmic mean of 6.3 meV and a root mean square of 11.3 meV, so λ⟨ω²⟩ = 2 meV². That product goes inversely as the mass of the atoms that move, so it weighs light atoms most, and compares the strength of scattering only between crystals of like masses. The highest phonon is 23.4 meV.", "Phonons under 6.7 meV give half of λ. By wavevector, the 2% of the zone that couples most strongly gives half. The three lowest of the 24 branches give 33%. By the atoms that move, Cu gives 0.00, Hg gives 0.00, Sn gives 0.00 and Te gives 0.01.", "Transition: the isotropic Eliashberg equations give none down to 0.1 K with an assumed repulsion of μ* = 0.13, or even 0.10.", "The coupling makes the electrons 1 + λ = 1.02 times as heavy, and with that their heat capacity over the temperature is γ = 0.55 mJ/(mol K²) per formula unit. The bands alone give a plasma energy of E = 0.4 eV and a Fermi speed of v = 0.24 × 10⁶ m/s, in the mean over directions. With no isotropic transition, no gap, penetration depth or coherence length is given.", "With an eighth of the points on the mesh for the Fermi surface, λ comes out 29% lower. The density of states on the mesh for the Fermi surface is 6% above the converged one, so λ is probably about as much too high. The figure that is given for the states at the Fermi level is the converged one, and not the mesh's. These numbers are from the run at 18, 35 and 106 Å. At q = (0.5, 0, 0.5) in the reciprocal axes of the cell that is given, where a distortion would double the primitive cell, the phonons are merely interpolated, so an instability there could be missed."]}, "run_times": {"this_property": ["r²SCAN single point, 2 runs (8 atoms): 9 s (36 k-points) and 31 s (392 k-points) on 4 vCPUs (AMD EPYC).", "r²SCAN relaxation (8 atoms, 144 k-points, 5 steps): 22 s on 4 vCPUs (AMD EPYC).", "r²SCAN DFPT electron–phonon coupling with its ground state, Boltzmann resistivity and Eliashberg equations, stopped early after an imaginary phonon (8 atoms, 243 k-points, 9-point q-mesh): 1.9 h on 60 vCPUs (Intel Xeon).", "r²SCAN DFPT electron–phonon coupling with its ground state, Boltzmann resistivity and Eliashberg equations (8 atoms, 128 k-points, 16-point q-mesh, 3,456-point fine k- and q-mesh): 3.4 h on 60 vCPUs (Intel Xeon).", "Together these used 317 vCPU-hours."]}}